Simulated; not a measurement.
{"formula": "IrTe6Cl3", "space_group": "R-3c", "property": "phonon spectrum", "method": {"name": "harmonic phonons by finite displacements in r²SCAN+rVV10", "program": "The DFT code for the forces and phonopy 4.13 for the interpolation, with our own scripts for the force constants and sums", "known_error": "In our tests of r²SCAN on insulators without moments, the highest optical frequency at Γ, without any longitudinal shift, was typically 1.3% from the measured one (91 crystals) and the entropy at 298 K 1.2% (62), with nine in ten within about 6 and 4%, but one soft polar mode was 30% too low."}, "notes": ["The force constants are from frozen waves at 4 distinct wavevectors, on a superlattice that is at least 17 Å across.", "The LO–TO splitting is from Born charges and ε∞ found by perturbation theory with r²SCAN.", "The optical frequencies at Γ are without the shift of the longitudinal modes.", "The sums over the modes are given whether or not the crystal survives to each temperature, and leave out anharmonicity and thermal expansion.", "An instability between the calculated wavevectors could be missed, as could a weak one to a uniform strain.", "The Debye temperature is that of a Debye spectrum with the same mean frequency, and can lie far from the usual one, which rests on the sound waves.", "Wavevectors q are in the reciprocal axes of the conventional cell. After ≡ comes the shortest equivalent one.", "The values leave out spin–orbit coupling.", "The remaining notes are on the crystal's structure and ground state.", "In our tests on compounds of Rh, Ir, Pd, Pt or Au with oxygen or a halogen, the gap in r²SCAN+rVV10 was typically 30 to 50% narrower than HSE06's, which may itself be too wide.", "With spin–orbit coupling a gap in r²SCAN+rVV10 is usually too narrow, so it needn't be nearer the real one than the gap without."], "caution": "Some of these results are doubtful; see the notes after them.", "values": {"has_imaginary_modes": false, "highest_frequency_cm-1": 205, "optical_frequencies_at_gamma_cm-1": [22, 38, 42, 42, 54, 54, 58, 65, 65, 68, 68, 70, 89, 89, 93, 94, 94, 96, 99, 112, 112, 116, 120, 120, 125, 132, 132, 132, 132, 138, 138, 150, 154, 154, 159, 159, 159, 162, 163, 163, 164, 164, 165, 166, 171, 172, 174, 174, 175, 175, 178, 180, 180, 184, 184, 186, 191], "highest_longitudinal_frequency_at_gamma_cm-1": 204, "frequencies_at_zone_boundary_cm-1": {"q = (0, 1/2, 1) ≡ (1/2, 1/2, 0)": [11, 24, 27, 40, 40, 47, 49, 52, 57, 60, 62, 65, 66, 69, 73, 87, 92, 93, 98, 99, 100, 107, 112, 113, 114, 121, 122, 125, 128, 131, 133, 135, 136, 141, 149, 153, 153, 158, 158, 160, 161, 165, 165, 165, 167, 167, 167, 169, 172, 176, 179, 179, 180, 182, 182, 182, 184, 195, 204, 204], "q = (1/2, 0, 1/2)": [22, 22, 31, 31, 46, 46, 47, 47, 53, 53, 59, 59, 65, 65, 88, 88, 90, 90, 99, 99, 100, 100, 116, 116, 117, 117, 125, 125, 131, 131, 135, 135, 143, 143, 157, 157, 157, 157, 160, 160, 160, 160, 162, 162, 165, 165, 169, 169, 174, 174, 175, 175, 182, 182, 182, 182, 186, 186, 195, 195], "q = (0, 0, 3/2) ≡ (0, 1, 1/2)": [35, 35, 35, 35, 50, 50, 50, 50, 50, 50, 55, 55, 68, 68, 91, 91, 91, 91, 102, 102, 102, 102, 119, 119, 119, 119, 120, 120, 132, 132, 132, 132, 147, 147, 156, 156, 156, 156, 156, 156, 157, 157, 163, 163, 163, 163, 169, 169, 176, 176, 182, 182, 182, 182, 186, 186, 197, 197, 197, 197]}, "dispersion_cm-1": {"(ζ, 0, 0)": {"ζ = 0": [0, 0, 0, 22, 38, 42, 43, 54, 54, 58, 65, 66, 68, 68, 70, 89, 89, 93, 94, 94, 96, 99, 112, 112, 116, 121, 121, 125, 132, 132, 132, 133, 138, 139, 150, 154, 154, 159, 159, 162, 163, 163, 163, 164, 165, 166, 168, 171, 172, 174, 175, 175, 178, 179, 180, 184, 184, 187, 191, 204], "ζ = 3/4*": [15, 28, 31, 35, 41, 45, 50, 53, 58, 59, 63, 63, 67, 68, 73, 88, 91, 94, 95, 99, 100, 110, 111, 113, 114, 115, 122, 126, 128, 131, 131, 135, 136, 143, 151, 151, 156, 158, 158, 160, 161, 164, 164, 165, 167, 167, 167, 169, 172, 178, 178, 179, 180, 182, 182, 182, 185, 198, 198, 203], "ζ = 3/2": [11, 24, 27, 40, 40, 47, 49, 52, 57, 60, 62, 65, 66, 69, 73, 87, 92, 93, 98, 99, 100, 107, 112, 113, 114, 121, 122, 125, 128, 131, 133, 135, 136, 141, 149, 153, 153, 158, 158, 160, 161, 165, 165, 165, 167, 167, 167, 169, 172, 176, 179, 179, 180, 182, 182, 182, 184, 195, 204, 204]}, "(ζ, ζ, 0)": {"ζ = 0": [0, 0, 0, 22, 38, 42, 43, 54, 54, 58, 65, 66, 68, 68, 70, 89, 89, 93, 94, 94, 96, 99, 112, 112, 116, 121, 121, 125, 132, 132, 132, 133, 138, 139, 150, 154, 154, 159, 159, 162, 163, 163, 163, 164, 165, 166, 168, 171, 172, 174, 175, 175, 178, 179, 180, 184, 184, 187, 191, 204], "ζ = 1/3*": [10, 20, 28, 34, 39, 47, 47, 53, 55, 59, 64, 65, 66, 69, 73, 88, 92, 93, 96, 97, 100, 107, 110, 113, 113, 119, 122, 125, 129, 131, 132, 133, 137, 143, 149, 154, 154, 158, 159, 160, 161, 164, 165, 165, 166, 167, 167, 169, 172, 175, 178, 179, 179, 181, 182, 183, 183, 193, 199, 205], "ζ = 1/2": [11, 24, 27, 40, 40, 47, 49, 52, 57, 60, 62, 65, 66, 69, 73, 87, 92, 93, 98, 99, 100, 107, 112, 113, 114, 121, 122, 125, 128, 131, 133, 135, 136, 141, 149, 153, 153, 158, 158, 160, 161, 165, 165, 165, 167, 167, 167, 169, 172, 176, 179, 179, 180, 182, 182, 182, 184, 195, 204, 204]}, "(0, 0, ζ)": {"ζ = 0": [0, 0, 0, 22, 42, 42, 49, 54, 54, 58, 65, 65, 68, 68, 70, 89, 89, 93, 94, 94, 99, 112, 112, 115, 121, 121, 125, 132, 132, 132, 132, 138, 138, 149, 154, 154, 159, 159, 159, 161, 162, 163, 163, 164, 164, 165, 166, 171, 172, 174, 174, 175, 175, 180, 180, 184, 184, 185, 187, 191], "ζ = 3/4*": [24, 31, 31, 34, 37, 37, 49, 49, 56, 58, 61, 61, 71, 79, 79, 81, 89, 89, 97, 97, 108, 108, 108, 117, 117, 118, 125, 127, 127, 133, 133, 138, 138, 138, 152, 152, 155, 159, 159, 161, 162, 162, 163, 163, 166, 166, 168, 170, 172, 176, 176, 178, 182, 182, 183, 183, 185, 195, 195, 195], "ζ = 3/2": [35, 35, 35, 35, 50, 50, 50, 50, 50, 50, 55, 55, 68, 68, 91, 91, 91, 91, 102, 102, 102, 102, 119, 119, 119, 119, 120, 120, 132, 132, 132, 132, 147, 147, 156, 156, 156, 156, 156, 156, 157, 157, 163, 163, 163, 163, 169, 169, 176, 176, 182, 182, 182, 182, 186, 186, 197, 197, 197, 197]}}, "density_of_states": {"bin_width_cm-1": 20, "percent_of_modes": [1, 7, 10, 7, 9, 10, 12, 12, 21, 12, 1]}, "mean_frequency_cm-1": 123, "mean_frequency_by_element_cm-1": {"Ir": 144, "Te": 122, "Cl": 119}, "debye_temperature_of_the_mean_frequency_K": 237, "widest_gap_cm-1": 0, "zero_point_energy_meV_per_atom": 22.9, "vibrational_free_energy_meV_per_atom": {"50 K": 22, "100 K": 15, "200 K": -11, "298 K": -49, "600 K": -209, "1000 K": -480}, "vibrational_entropy_J_per_K_mol_atoms": {"50 K": 6.9, "100 K": 17.3, "200 K": 32.1, "298 K": 41.6, "600 K": 58.7, "1000 K": 71.4}, "isochoric_heat_capacity_J_per_K_mol_atoms": {"50 K": 10.6, "100 K": 18.9, "200 K": 23.1, "298 K": 24.1, "600 K": 24.7, "1000 K": 24.9}, "isochoric_specific_heat_at_298_K_J_per_g_K": 0.227, "mean_on_site_force_constant_N_per_m": {"Ir": 266, "Te": 130, "Cl": 36}, "rms_displacement_along_one_axis_at_298_K_Å": null, "rms_displacement_along_one_axis_at_0_K_Å": null, "rms_displacement_by_axis_at_298_K_Å": null}, "structure": {"cell": {"a": 14.407, "c": 9.726}, "sites": [["Ir", "6a", 0, 0, 0.25], ["Te", "36f", 0.0785, 0.1762, 0.0949], ["Cl", "18e", 0.7312, 0, 0.25]], "relaxed_in": "r²SCAN+rVV10", "starting_structure": "a calculated one from the Materials Project"}, "ground_state": {"method": "r²SCAN+rVV10", "program": "dft", "energy_above_hull_meV_per_atom": 0, "magnetic_order": "none"}, "notes_on_the_results": {"notes": ["No mode is imaginary at the wavevectors that were calculated. Between them the interpolation dips to 3i cm⁻¹ in a few modes, which is probably its own error.", "The zone's boundary is listed only where a wave doubles the cell. The softest mode there has 76% of its kinetic energy on Te and 19% on Ir, and moves the atoms mostly along c.", "The spectrum has no gap wider than 6 cm⁻¹.", "The displacements are unsettled and may be far off, and the sums at 50 to 200 K are less sure than the rest, since they rest on the longest waves, which the interpolation makes too soft.", "The dispersion's lines are in the reciprocal axes of the conventional cell, and run from Γ up to the wave that doubles the primitive cell. A point with * is interpolated, which is least sure for the lowest branches, and can make a real mode imaginary. At ζ = 0 the longitudinal modes have their shift for that direction. Here the interpolation may well make the lowest modes too soft.", "The remaining notes are on the crystal's structure and ground state.", "The ground state's band edges weren't searched for again with spin–orbit coupling, so its gap with that may be too wide."]}, "run_times": {"this_property": ["r²SCAN+rVV10 single point, 49 runs: from 12 s (20 atoms, 4×4×4 k-mesh) to 80 s (40 atoms, 32 k-points) on 16 vCPUs (AMD EPYC), summing to 37 min.", "r²SCAN DFPT permittivity and Born charges with their ground state (20 atoms, 3×3×3 k-mesh, further k-points of its own for the field's response): 67 s on 16 vCPUs (AMD EPYC).", "phonopy, phonon spectrum and thermal properties from given force constants (20 atoms): 3 s on 4 vCPUs (AMD EPYC).", "phonopy, phonon density of states from given force constants (20 atoms): 2 s on 4 vCPUs (AMD EPYC).", "phonopy, phonon dispersion from given force constants (20 atoms): 2 s on 4 vCPUs (AMD EPYC).", "Together these used 10 vCPU-hours."]}}